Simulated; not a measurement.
{"formula": "SrPtGe", "space_group": "I4_1md", "property": "relaxed structure and formation energy", "method": {"name": "r²SCAN", "program": "our DFT code", "known_error": "On alloys and other crystals with few anions or none in our tests, it missed measured formation enthalpies by 0.05 eV per atom and volumes by 1.5% on average. Its competing phases and elements may have used any of our builds. Put on one zero, their energies agreed within 0.13 meV per atom in nine of ten, but about one magnetic run in fifty ended in another state."}, "notes": ["A learned potential took the relaxation's first steps, and DFT finished it. No distortion of lower symmetry was looked for, except any that an order of spins or orbitals brings, so the crystal may be unstable against one.", "The values with spin–orbit coupling rest on a further run, with no atom moved. All the others leave it out. In our tests on six compounds, our DFT code and VASP differed by 0.01 eV per atom on average in the coupling's effect on the formation energy.", "The hull is built from a list of measured and predicted phases of these elements, in the same method. Most of those were relaxed by a learned potential and then loosely by DFT, which in a few left the potential's cell as it was.", "In our tests the cohesive energies of 22 transition metals missed by 0.4 eV per atom on average, and a compound carries its elements' errors in proportion.", "The states at the Fermi level are averaged over about 0.1 eV.", "The formation energy is relative to fcc Sr (ferromagnetic in r²SCAN, unlike the real metal; the moments lower that metal by about 8 meV per Sr atom), fcc Pt and diamond Ge."], "values": {"formation_energy_eV_per_atom": -0.95, "energy_above_hull_meV_per_atom": 47, "cohesive_energy_eV_per_atom": 4.73, "band_gap_eV": 0.0, "states_at_fermi_level_per_eV_per_atom": 0.37, "unenhanced_sommerfeld_coefficient_mJ_per_K2_per_mol_of_atoms": 0.88, "density_g_per_cm3": 8.28, "volume_Å3_per_atom": 23.75, "magnetic_order": "none", "formation_energy_with_spin_orbit_eV_per_atom": -0.927, "band_gap_with_spin_orbit_eV": 0.0, "states_at_fermi_level_with_spin_orbit_per_eV_per_atom": 0.35, "dimensions_of_bonding": 3, "is_polar": true, "nearest_neighbours_Å": {"Pt–Ge": 2.45, "Sr–Pt": 3.19}, "neighbours": {"Sr": "6 Pt (2 at 3.19 and 4 at 3.41 Å) and 6 Ge (2 at 3.26 and 4 at 3.38 Å)", "Pt": "3 Ge (1 at 2.45 and 2 at 2.50 Å) and 6 Sr (2 at 3.19 and 4 at 3.41 Å)", "Ge": "3 Pt (1 at 2.45 and 2 at 2.50 Å) and 6 Sr (2 at 3.26 and 4 at 3.38 Å)"}, "lowest_mixture_of_other_formulas": [{"formula": "Sr3Pt4Ge4", "space_group": "Immm", "share_of_atoms": 0.367, "formation_energy_eV_per_atom": -0.895, "structure_is_from": "OQMD"}, {"formula": "Sr2Pt2Ge", "space_group": "Fdd2", "share_of_atoms": 0.333, "formation_energy_eV_per_atom": -0.941, "structure_is_by_analogy": true}, {"formula": "Sr3Pt2Ge4", "space_group": "C2/m", "share_of_atoms": 0.3, "formation_energy_eV_per_atom": -0.866, "structure_is_from": "Alexandria"}], "energy_above_that_mixture_meV_per_atom": -48}, "structure": {"cell": {"a": 4.482, "c": 14.186}, "sites": [["Sr", "4a", 0, 0, 0], ["Pt", "4a", 0, 0, 0.4104], ["Ge", "4a", 0, 0, 0.583]], "relaxed_in": "r²SCAN", "before_relaxation": {"source": "a calculated one from the Alexandria database", "space_group": "I4_1md", "cell": {"a": 4.512, "c": 14.319}, "sites": [["Sr", "4a", 0, 0, 0], ["Pt", "4a", 0, 0, 0.4107], ["Ge", "4a", 0, 0, 0.5834]]}}, "notes_on_the_results": {"notes": ["The crystal lies 47 meV per atom above another structure of this formula, one from the Materials Project in space group P2_13. That structure has a formation energy of −0.996 eV per atom and 24.2 Å³ per atom, and is listed with 12 atoms in its primitive cell. On its own mesh of k-points, that structure's gap is zero in r²SCAN. The Materials Project or the COD lists a sample in that space group.", "No lower state came from starting with parallel spins."]}, "run_times": {"relaxation_and_ground_state": ["The learned potential PET-MAD, first guess at the structure, which DFT may not use (6 atoms): 11 s on 4 vCPUs (Intel Xeon).", "Our DFT code, r²SCAN single point, 5 runs (6 atoms): from 8 s (243 k-points, light settings) to 19 s (800 k-points) on 4 vCPUs (AMD EPYC), summing to 66 s.", "Our DFT code, r²SCAN relaxation (6 atoms, 288 k-points, 5 steps): 15 s on 4 vCPUs (AMD EPYC).", "Our DFT code, r²SCAN single point with band energies (6 atoms, 288 k-points, bands at 172 k-points): 21 s on 4 vCPUs (AMD EPYC).", "Our DFT code, r²SCAN single point with density of states (6 atoms, 147 k-points, 1,176-point k-mesh for the density of states): 28 s on 4 vCPUs (AMD EPYC).", "Our DFT code, r²SCAN+SOC single point with density of states (6 atoms, 147 k-points, 1,176-point k-mesh for the density of states): 21 s on 16 vCPUs (AMD EPYC).", "Together these used 15 vCPU-minutes."]}}